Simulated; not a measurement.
{"formula": "Ti3PtGa2", "space_group": "P4/mmm", "property": "relaxed structure and formation energy", "method": {"name": "r²SCAN", "program": "dft", "known_error": "On alloys and other crystals with few anions or none in our tests, it missed measured formation enthalpies by 0.05 eV per atom and volumes by 1.5% on average. Its competing phases and elements may have used any of our builds. Put on one zero, their energies agreed within 0.13 meV per atom in nine of ten, but about one magnetic run in fifty ended in another state."}, "notes": ["A learned potential took the relaxation's first steps, and DFT finished it. No distortion of lower symmetry was looked for, except any that an order of spins or orbitals brings, so the crystal may be unstable against one.", "The values with spin–orbit coupling rest on a further run, with no atom moved and the spins started along c. All the others leave it out.", "The hull is built from a list of measured and predicted phases of these elements, in the same method. Most of those were relaxed by a learned potential and then loosely by DFT, which in a few left the potential's cell as it was.", "In our tests the cohesive energies of 22 transition metals missed by 0.4 eV per atom on average, and a compound carries its elements' errors in proportion.", "The states at the Fermi level are averaged over about 0.1 eV.", "A label such as Ti1 counts that element's sites, in the structure's order.", "The formation energy is relative to ω-Ti (lower in r²SCAN than its usual form), fcc Pt and α-Ga.", "Our list of phases has no other structure of this formula, so none was compared.", "r²SCAN can give a metal moments that are too large, or that the real one lacks, and can choose the wrong order."], "values": {"formation_energy_eV_per_atom": -0.683, "energy_above_hull_meV_per_atom": 19, "cohesive_energy_eV_per_atom": 4.92, "band_gap_eV": 0.0, "states_at_fermi_level_per_eV_per_atom": 0.46, "unenhanced_sommerfeld_coefficient_mJ_per_K2_per_mol_of_atoms": 1.08, "density_g_per_cm3": 8.54, "volume_Å3_per_atom": 15.5, "magnetic_order": "antiferromagnetic", "kind_of_order_is_decided_in_this_method": true, "net_moment_μB_per_formula_unit": 0.0, "formation_energy_with_spin_orbit_eV_per_atom": -0.681, "band_gap_with_spin_orbit_eV": 0.0, "states_at_fermi_level_with_spin_orbit_per_eV_per_atom": 0.47, "dimensions_of_bonding": 3, "is_polar": false, "nearest_neighbours_Å": {"Ti–Pt": 2.77, "Ti–Ga": 2.8}, "neighbours": {"Ti1": "8 Ga at 2.80 Å and 4 Ti at 2.81 Å [cuboctahedron]", "Ti2": "4 Pt at 2.77 Å, 4 Ga at 2.81 Å and 4 Ti at 2.81 Å [cuboctahedron]", "Pt": "8 Ti at 2.77 Å and 4 Pt at 2.81 Å [cuboctahedron]", "Ga": "8 Ti (4 at 2.80 and 4 at 2.81 Å) and 4 Ga at 2.81 Å [cuboctahedron]"}, "shortest_distances_of_other_pairs_Å": {"Pt–Ga": 3.92}, "lowest_mixture_of_other_formulas": [{"formula": "Ti5Ga3", "space_group": "I4/mcm", "share_of_atoms": 0.508, "formation_energy_eV_per_atom": -0.507, "structure_is_from": "the Materials Project"}, {"formula": "TiPtGa", "space_group": "P-62c", "share_of_atoms": 0.429, "formation_energy_eV_per_atom": -0.909, "structure_is_by_analogy": true}, {"formula": "Ti5Pt3", "space_group": "P-4m2", "share_of_atoms": 0.064, "formation_energy_eV_per_atom": -0.866, "structure_is_by_analogy": true}], "energy_above_that_mixture_meV_per_atom": 19}, "structure": {"cell": {"a": 2.81, "c": 11.774}, "sites": [["Ti", "1a", 0, 0, 0], ["Ti", "2g", 0, 0, 0.336], ["Pt", "1d", 0.5, 0.5, 0.5], ["Ga", "2h", 0.5, 0.5, 0.1673]], "relaxed_in": "r²SCAN", "before_relaxation": {"source": "a calculated one from the Alexandria database", "space_group": "P4/mmm", "cell": {"a": 2.832, "c": 11.715}, "sites": [["Ti", "1a", 0, 0, 0], ["Ti", "2g", 0, 0, 0.3357], ["Pt", "1d", 0.5, 0.5, 0.5], ["Ga", "2h", 0.5, 0.5, 0.1684]]}}, "notes_on_the_results": {"notes": ["The relaxed crystal is itself among the listed phases, one from Alexandria."]}, "run_times": {"relaxation_and_ground_state": ["The learned potential PET-MAD, first guess at the structure, which DFT may not use (6 atoms): 13 s on 4 vCPUs (AMD EPYC).", "r²SCAN single point, 8 runs: from 8 s (6 atoms, 484 k-points, light settings) to 28 s (12 atoms, 242 k-points, spin-polarised, light settings) on 4 vCPUs (AMD EPYC), summing to 2.6 min.", "r²SCAN single point, 9 runs (spin-polarised): from 13 s (12 atoms, 256 k-points, light settings) to 1.9 min (24 atoms, 512 k-points) on 16 vCPUs (AMD EPYC), summing to 4.3 min.", "r²SCAN relaxation, 3 runs (spin-polarised): from 10 s (6 atoms, 392 k-points, 5 steps) to 74 s (24 atoms, 126 k-points, 5 steps) on 16 vCPUs (AMD EPYC), summing to 97 s.", "r²SCAN single point, 4 runs (12 atoms, 256 k-points, spin-polarised, light settings): 1.7 to 2.3 min each on 4 vCPUs (AMD EPYC), summing to 8.2 min.", "r²SCAN single point with band energies (12 atoms, 1,024 k-points, bands at 147 k-points, spin-polarised): 37 s on 16 vCPUs (AMD EPYC).", "r²SCAN single point with density of states (12 atoms, 100 k-points, 800-point k-mesh for the density of states, spin-polarised): 14 s on 16 vCPUs (AMD EPYC).", "r²SCAN+SOC single point with density of states (12 atoms, 100 k-points, 800-point k-mesh for the density of states): 37 s on 16 vCPUs (AMD EPYC).", "Together these used 2.7 vCPU-hours."]}}